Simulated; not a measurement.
{"formula": "SmTe", "space_group": "Fm-3m", "property": "relaxed structure and ground state", "method": {"name": "revPBE", "program": "dft", "in_general": "The crystal is relaxed with density functional theory in a plane-wave PAW code, using revPBE, a GGA functional, with spin. DFT starts from a learned potential's guess (PET-MAD or PET-OMat) where that lies near the starting structure, and from the starting structure too where the guess goes far. A few collinear magnetic orders are tried wherever a moment survives, and the relaxation keeps the starting symmetry unless such an order lowers it. All this is at 0 K, for perfectly ordered crystals, without zero-point energy, spin–orbit coupling, a Hubbard U or long-range dispersion forces.", "caveats": ["The formation energy may be measured from another state of elemental Sm than the real one, which is trivalent (Temmerman et al., arXiv:cond-mat/0610263). With 4f in the valence, our tests mostly made that metal partly or wholly divalent.", "Sm's 4f electrons are in the valence, without spin–orbit coupling or multiplets, so its moment is a spin moment alone. The real Sm²⁺ ion has no moment in its ground state, since its orbital moment cancels its spin. So the magnetic order here isn't real, though in our tests with r²SCAN+U it moved the gap by 0.5 eV.", "The ground state's runs didn't search the filling of the open d or f shell, so a state of lower energy, perhaps with a gap, may have been missed.", "Its ground states have the 4f electrons of Sm in the valence, without multiplets, so a moment is a spin moment alone. The real Sm²⁺ ion has no moment in its ground state, since its orbital moment cancels its spin. So the magnetic order here isn't real, though in our tests with r²SCAN+U it moved the gap by 0.5 eV."]}, "notes": ["Sm's 4f electrons are in the valence, without spin–orbit coupling or multiplets, so its moment is a spin moment alone. The real Sm²⁺ ion has no moment in its ground state, since its orbital moment cancels its spin. So the magnetic order here isn't real, though in our tests with r²SCAN+U it moved the gap by 0.5 eV.", "The formation energy may be measured from another state of elemental Sm than the real one, which is trivalent (Temmerman et al., arXiv:cond-mat/0610263). With 4f in the valence, our tests mostly made that metal partly or wholly divalent."], "values": {"volume_Å3_per_atom": 35.65, "density_g_per_cm3": 6.47, "formation_energy_eV_per_atom": -1.659, "band_gap_eV": 0.0, "magnetic_order": "ferromagnetic", "net_spin_moment_μB_per_formula_unit": 5.99, "largest_atomic_spin_moment_μB": 5.81}, "structure": {"cell": {"a": 6.583}, "sites": [["Sm", "4a", 0, 0, 0], ["Te", "4b", 0.5, 0.5, 0.5]], "relaxed_in": "revPBE", "starting_structure": "a measured one from the Crystallography Open Database", "before_relaxation": {"space_group": "Fm-3m", "cell": {"a": 6.58}, "sites": [["Sm", "4a", 0, 0, 0], ["Te", "4b", 0.5, 0.5, 0.5]]}}, "measured": ["Measured at an unlisted temperature: a = 6.580 Å (Miller et al., Proceedings of the Conference of Rare Earth Research, 2nd, Colorado, page 233, 1962; COD 1541234). The relaxed volume is 0.1% larger."], "notes_on_the_results": {"notes": ["Relaxed SmTe: space group Fm-3m, 2 atoms in the primitive cell, 35.65 Å³ per atom, 6.47 g/cm³", "Neighbours: Sm has 6 Te at 3.29 Å [SmTe₆ octahedron]. Te has 6 Sm at 3.29 Å.", "DFT ends in this structure both from the starting structure and from a learned potential's guess.", "Formation energy: −1.659 eV per atom, from rhombohedral Sm (space group R-3m, ferromagnetic in revPBE) and trigonal Te (space group P3_121).", "Magnetism: ferromagnetic, with a net moment of 5.99 μB per formula unit (μ₀M = 0.978 T). The pairs that Te bridges at over 140° are Sm–Te–Sm at 6.58 Å (180°). The moments within atomic spheres, whose radii are about 0.4 of each atom's shortest bond and so grow with it, are Sm 5.81, Te −0.07 μB.", "This is the lowest state found from 13 collinear starts. On the structure relaxed from parallel spins, rougher runs with fewer k-points give the states these energies in meV per Sm, by the share of Sm–Sm pairs that are opposed: parallel, 0; 1/4 at 4.65 Å and half at 6.58 Å, +15.4; half at 4.65 Å and all at 6.58 Å, +32; 2/3 at 4.65 Å and none at 6.58 Å, +33. With each relaxed and with the full k-points, the best other state of short period lies 32 meV per Sm higher. An order that turns over less often, as with two layers up and two down, or unevenly, as with one spin in four, lies closer to parallel spins, at +14.9 meV per Sm with the full k-points, but isn't counted as the best other state. The list leaves out further states, from +37 up.", "Band gap (revPBE): none, so it is a metal. The density of states at the Fermi level, averaged over about 0.1 eV, is 3.94 per eV per atom. Its spin polarisation is 98%, in favour of the majority spin. It isn't a half-metal: the minority spin has a gap of 1.66 eV, but the Fermi level lies 0.13 eV above it."]}, "run_times": {"this_calculation": ["The learned potential PET-OMat, first guess at the structure, which DFT may not use (2 atoms): 9 s on 4 vCPUs (AMD EPYC).", "revPBE single point, 18 runs (spin-polarised): from 1 s (2 atoms, 6×6×6 k-mesh) to 25 s (8 atoms, 256 k-points, light settings) on 4 vCPUs (AMD EPYC), summing to 1.7 min.", "revPBE relaxation, 5 runs (2 atoms, spin-polarised): from 4 s (8×8×8 k-mesh, 2 steps) to 26 s (16×16×16 k-mesh, 3 steps) on 4 vCPUs (AMD EPYC), summing to 65 s.", "revPBE relaxation, 2 runs (spin-polarised): 17 s (4 atoms, 1,372 k-points, 4 steps) and 63 s (8 atoms, 1,024 k-points, 5 steps) on 16 vCPUs (AMD EPYC).", "revPBE single point with band energies, 2 runs (2 atoms, 16×16×16 k-mesh, spin-polarised): 11 s (bands at 5 k-points) and 19 s (bands at 108 k-points) on 4 vCPUs (AMD EPYC).", "Together these used 35 vCPU-minutes."]}}